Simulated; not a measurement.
{"material": "amorphous Si₈Te₅₂S₄₀", "nominal_atomic_percent": {"S": 40.0, "Si": 8.0, "Te": 52.0}, "how_its_cells_were_made": "A learned potential (a NEP) cooled 6 melts of about 100 atoms (starting temperature 1200 K) at 0.7 K/ps, under 0.3 GPa, and another, PET-MAD, annealed them. VASP, in r²SCAN+rVV10 without spin, then relaxed each glass's atoms and volume at 0 K. The melts were cooled under a load, which was chosen to bring six trial glasses near their measured densities. So fast a quench leaves more disorder than a real glass has, and the composition may really crystallise or unmix.", "cells": 6, "density": {"method": "The volume that VASP's r²SCAN+rVV10 gave after the learned potential's quench.", "known_error": "It was about 4% under the measured density in 32 chalcogenide glasses and films.", "g_per_cm3": 4.3}, "thermal_conductivity": {"method": "Calculated by the harmonic theory of Allen and Feldman, in r²SCAN+rVV10 without spin, by our plane-wave PAW DFT code. That relaxed each cell's atoms again at its volume, to 0.003 eV/Å, and found its force constants by perturbation theory, at 300 eV and Γ. They were interpolated to 4×4×4 wavevectors, with the long-ranged forces of the Born charges. Those forces are left out in cells 1, 2, 3, 5 and 6, where the filled and empty levels at that k-point, which may be a defect's, lie within 0.5 eV, and the levels there are smeared by 0.05 eV. A mode's diffusivity sums its couplings to the others by the heat flux, and we gave that sum's delta function a Gaussian's standard deviation of 0.38 to 0.41 meV, which is four spacings of the lower half of the modes. The modes have Bose–Einstein statistics, and the structure is frozen at every temperature. Anharmonicity, the long free paths of sound waves, any electrons' heat and a film's interfaces are left out.", "known_error": "It usually reads low, and it failed its check on changes. For about 35 chalcogenide glasses and films at room temperature, it gave a median of about 0.75 of the measured value, and 0.6 to 1.15 for eight in ten. Most bulk selenides read about 0.7, as did Ge₂Sb₂Te₅, the best-measured film, while one laboratory's films and two Te-rich glasses mostly read high. It followed the changes among bulk Ge–Ga–Se glasses, but among like tellurides it did worse than assuming none. Other temperatures are unchecked, and many such glasses soften or crystallise below 600 K.", "numerical_tests": "In tests on about ten chalcogenide cells, another k-point moved the value at 300 K by up to 4%, and the recommended 500 eV by about 1% at most. Leaving out the Born charges' forces lowered it by 2 to 6%. VASP's force constants, with our own sum, gave 7% more in one cell. Twice the atoms moved GeSe₂'s by −1 ± 3%.", "cautions": ["Some of these results are doubtful; see the notes after them."], "at_300_k_w_per_m_k": 0.137, "its_standard_error_over_the_cells": 0.002, "by_cell_at_300_k_w_per_m_k": {"1": 0.139, "2": 0.133, "3": 0.134, "4": 0.149, "5": 0.133, "6": 0.137}, "thermal_diffusivity_at_300_k_mm2_per_s": 0.113, "by_temperature_w_per_m_k": {"100 K": 0.126, "150 K": 0.132, "200 K": 0.135, "250 K": 0.137, "300 K": 0.137, "400 K": 0.138, "500 K": 0.139, "600 K": 0.139}, "notes_on_the_results": {"cautions": ["In cells 2 and 3, some interpolated modes away from Γ are imaginary, and are left out."]}}, "minimum_thermal_conductivity": {"method": "Cahill and Pohl's formula, for comparison, with the speeds of sound from Voigt's averages of VASP's r²SCAN+rVV10 elastic constants. For those a learned potential proposed how the ions follow a strain.", "known_error": "It reads high. For about 35 chalcogenides, the value at 300 K was a median 1.3 times the measured one, and 1.1 to 2.1 for eight in ten. Such cells' Young's moduli average about 14% under the measured ones, so the speeds are probably a little low.", "longitudinal_and_transverse_speeds_km_per_s": [2.32, 1.27], "at_300_k_w_per_m_k": 0.27, "at_high_temperature_w_per_m_k": 0.27}, "thermodynamics": {"method": "Our harmonic sums over the same r²SCAN+rVV10 modes of our DFT code, at constant volume.", "known_error": "They weren't checked against measurements. They leave out anharmonicity, expansion, the glass transition and the configurational entropy.", "heat_capacity_j_per_g_k": {"100 K": 0.205, "150 K": 0.241, "200 K": 0.261, "250 K": 0.274, "300 K": 0.282, "400 K": 0.292, "500 K": 0.297, "600 K": 0.299}, "vibrational_entropy_at_300_k_j_per_k_and_mole_of_atoms": 41.0, "zero_point_energy_mev_per_atom": 31.1}, "vibrations": {"method": "Our sums over the same harmonic r²SCAN+rVV10 modes and Allen–Feldman diffusivities of our DFT code, with the cells pooled. A participation ratio is 1 where all atoms share a mode's energy equally.", "known_error": "They weren't checked against measurements. In four cells of various glasses, VASP's wavenumbers agreed within about 5 cm⁻¹ (root mean square). So small a cell describes the lowest band poorly, and overstates a localised mode's participation ratio.", "columns": ["per cent of the modes", "their mean diffusivity in mm²/s", "per cent of the conductivity at 300 K", "their mean participation ratio at Γ", "per cent of the infrared intensity at Γ, by the Born charges of cell 4"], "by_wavenumber_per_cm": {"0 to 50": [19.1, 0.279, 50.7, 0.36, 3.8], "50 to 100": [24.4, 0.141, 32.6, 0.35, 6.8], "100 to 150": [15.9, 0.063, 9.3, 0.22, 11.6], "150 to 200": [13.4, 0.039, 4.7, 0.17, 10.6], "200 to 250": [5.1, 0.019, 0.8, 0.08, 9.8], "250 to 300": [4.9, 0.013, 0.5, 0.05, 3.4], "300 to 350": [4.7, 0.008, 0.3, 0.03, 6.8], "350 to 400": [2.2, 0.012, 0.2, 0.07, 3.4], "400 to 450": [3.1, 0.003, 0.1, 0.06, 2.3], "450 to 500": [2.0, 0.028, 0.3, 0.04, 19.1], "500 to 550": [2.4, 0.011, 0.1, 0.05, 13.4], "550 to 600": [2.3, 0.013, 0.2, 0.07, 8.3], "600 to 650": [0.7, 0.008, 0.0, 0.06, 0.7]}}, "run_times": ["r²SCAN+rVV10 relaxation, perturbation theory and Allen–Feldman sums in our DFT code, 5 runs (100 atoms): 676 to 988 s each on 16 vCPUs (AMD EPYC).", "r²SCAN+rVV10 relaxation, perturbation theory with a field and Allen–Feldman sums in our DFT code (100 atoms): 999 s on 16 vCPUs (AMD EPYC)."]}